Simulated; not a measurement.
{"material": "amorphous Zn₀.₉Ga₀.₁O₁.₀₅ on 4H-SiC", "family": "amorphous insulators on GaN and silicon carbide", "design": {"channel": "4H-SiC", "host": "Zn", "guest": "Ga", "share": 0.1, "nitrogen": 0}, "what": "one cell of amorphous Zn₀.₉Ga₀.₁O₁.₀₅", "formula": "Ga6Zn58O67", "method": "Quenched from the melt with the learned potential PET-MAD, which also gave the vibrations, and relaxed with its cell in r²SCAN (our DFT code). The gap with vibrations is from one snapshot, so its difference from the gap at rest is noisy. A gap is at Γ. It passes over one filled level for every 20 anions, and up to as many empty ones that are spread over fewer than ten atoms. The optical permittivity is from r²SCAN in VASP.", "check_against_measurements": {"summary": "Barriers for holes were compared with 18 photoemission values from three groups, mostly of simple oxides on GaN. A change of insulator within one group's values was 0.63 eV off, against 1.03 eV for predicting no change, but among the metal oxides alone it was hardly better than predicting no change. Barriers for electrons failed the same check (1.6 eV off, no better than no change), and oxynitrides, the interface's own dipole and the other properties are unchecked.", "properties": {"barrier for holes": {"bar": "missed, with an error in a change of 0.63 eV, where 0.5 was allowed and predicting no change gives 1.03", "least_change_taken_as_resolved": "0.65 eV"}}, "failed": {"barrier for electrons": "an error in a change of 1.63 eV, against a bar of 0.50 and 1.60 for predicting no change"}}, "known_limit": "Against 12 measured cases on GaN and SiC, ten of this method's conduction edges were within about 0.8 eV, as often high as low. MgO's was about 3 eV too low, and that of an oxide of Al and Ti 1.5 eV too high. So a change in the barrier for electrons between insulators was no better than predicting none.", "caveats": ["By our own rule, a cell is partly crystallised if its cations' strongest Bragg peak is over half a perfect crystal's. Glassy ones have 0.15 to 0.4 of it, and some lie between.", "The hybrid's gaps of these glasses can miss those of real films by about 2 eV either way. Silica's is 9.9 eV against a measured 8.9 (Afanas'ev and Stesmans, 2000), and MgO's barriers on GaN are 2.3 eV for holes and 0.1 for electrons, against a measured 1.2 and 2.8 (Supardan and colleagues, 2019)."], "quench_ps": 15.6, "partly_crystallised": false, "density_g_cm3": 5.475, "optical_permittivity_zz": 4.314, "gap_ev": {"r2scan": 1.27, "hse06": 2.5, "dielectric_dependent_pbe0": 3.042, "dielectric_dependent_pbe0_with_vibrations": 2.865}, "cations": {"Ga": {"anions_around": 4.167, "median_bond_angstrom": 1.868}, "Zn": {"anions_around": 4.069, "median_bond_angstrom": 1.985}}, "largest_force_left_ev_angstrom": 0.046, "structure_from_learned_potential": {"lattice_angstrom": [[11.71, 0.0, 0.0], [0.0, 11.71, 0.0], [0.0, 0.0, 11.71]], "sites_fractional": [["O", 0.7621, 0.0617, 0.6583], ["Zn", 0.9854, 0.6916, 0.6512], ["Zn", 0.7735, 0.0643, 0.9999], ["O", 0.1472, 0.8865, 0.0041], ["Zn", 0.8499, 0.921, 0.6899], ["O", 0.474, 0.4154, 0.74], ["Zn", 0.7995, 0.8077, 0.9258], ["O", 0.6222, 0.597, 0.1636], ["Zn", 0.8488, 0.9467, 0.249], ["O", 0.2918, 0.593, 0.1263], ["O", 0.9567, 0.2844, 0.2375], ["Zn", 0.2745, 0.3962, 0.2423], ["O", 0.3558, 0.063, 0.9487], ["O", 0.8106, 0.2207, 0.4809], ["Zn", 0.284, 0.5178, 0.4925], ["Zn", 0.8775, 0.6683, 0.1967], ["O", 0.6068, 0.0676, 0.4303], ["O", 0.0039, 0.9203, 0.2048], ["O", 0.8336, 0.23, 0.9815], ["Zn", 0.4457, 0.7139, 0.5249], ["O", 0.4597, 0.5593, 0.9589], ["Zn", 0.1477, 0.9188, 0.2722], ["O", 0.5141, 0.1511, 0.669], ["Zn", 0.5589, 0.9077, 0.4294], ["O", 0.3598, 0.1222, 0.4508], ["O", 0.726, 0.8458, 0.7825], ["Zn", 0.5838, 0.8837, 0.8863], ["Zn", 0.2418, 0.4953, 0.0069], ["Zn", 0.8308, 0.2164, 0.6522], ["O", 0.5536, 0.3038, 0.4955], ["O", 0.5577, 0.2877, 0.9911], ["Zn", 0.7166, 0.4767, 0.2227], ["Zn", 0.3637, 0.0729, 0.7717], ["Zn", 0.1217, 0.1952, 0.7462], ["Zn", 0.7033, 0.3241, 0.9265], ["Zn", 0.4006, 0.5955, 0.8062], ["O", 0.2157, 0.3752, 0.5542], ["O", 0.0362, 0.6064, 0.2306], ["Zn", 0.3104, 0.3617, 0.703], ["Zn", 0.6178, 0.6068, 0.9922], ["O", 0.2783, 0.677, 0.5588], ["Zn", 0.3877, 0.8252, 0.7361], ["Zn", 0.4583, 0.5759, 0.1747], ["Zn", 0.6238, 0.0504, 0.7481], ["O", 0.2882, 0.9839, 0.1974], ["Zn", 0.0315, 0.0313, 0.9577], ["O", 0.4935, 0.6896, 0.6966], ["O", 0.4483, 0.7483, 0.1497], ["O", 0.7118, 0.5589, 0.6368], ["Ga", 0.5007, 0.156, 0.5118], ["O", 0.1162, 0.0499, 0.8241], ["O", 0.5555, 0.9083, 0.2618], ["O", 0.2762, 0.9407, 0.6743], ["O", 0.7703, 0.7958, 0.2274], ["Zn", 0.6961, 0.3005, 0.3966], ["O", 0.2098, 0.5137, 0.3459], ["Ga", 0.0847, 0.4852, 0.8322], ["Zn", 0.0979, 0.1987, 0.2373], ["Zn", 0.0159, 0.5732, 0.3964], ["Zn", 0.8219, 0.2326, 0.1576], ["Zn", 0.3753, 0.7145, 0.0144], ["Ga", 0.123, 0.9312, 0.7194], ["Ga", 0.2484, 0.0062, 0.0442], ["O", 0.7662, 0.071, 0.1735], ["O", 0.4886, 0.9473, 0.772], ["Zn", 0.9452, 0.2846, 0.4075], ["Zn", 0.0032, 0.4405, 0.174], ["O", 0.8911, 0.9523, 0.9687], ["Zn", 0.0507, 0.3981, 0.5972], ["O", 0.6832, 0.4706, 0.3876], ["O", 0.6299, 0.051, 0.9234], ["Zn", 0.1538, 0.7446, 0.9115], ["Zn", 0.8676, 0.551, 0.9814], ["O", 0.8733, 0.9556, 0.4177], ["O", 0.8566, 0.5041, 0.1401], ["O", 0.1593, 0.9417, 0.4374], ["Zn", 0.46, 0.3941, 0.9125], ["Zn", 0.7965, 0.5278, 0.4929], ["Ga", 0.1847, 0.2747, 0.0068], ["Zn", 0.546, 0.5322, 0.6353], ["O", 0.6893, 0.3063, 0.2263], ["O", 0.2562, 0.5036, 0.78], ["O", 0.2311, 0.7704, 0.2935], ["Zn", 0.7642, 0.0571, 0.4881], ["Zn", 0.022, 0.0265, 0.4799], ["O", 0.4008, 0.8581, 0.4449], ["O", 0.4511, 0.5426, 0.4988], ["Zn", 0.2234, 0.2356, 0.4606], ["O", 0.1467, 0.3819, 0.1225], ["Zn", 0.3031, 0.9764, 0.5132], ["O", 0.8497, 0.769, 0.6124], ["O", 0.0693, 0.1744, 0.4231], ["Zn", 0.6147, 0.0593, 0.2389], ["Zn", 0.7777, 0.4808, 0.7641], ["O", 0.0465, 0.7072, 0.4895], ["O", 0.1003, 0.7752, 0.7533], ["Zn", 0.7064, 0.7289, 0.3662], ["O", 0.1007, 0.3224, 0.8803], ["Zn", 0.9917, 0.8376, 0.0683], ["O", 0.8489, 0.6488, 0.3847], ["O", 0.1364, 0.1327, 0.0632], ["Zn", 0.3589, 0.1197, 0.2705], ["O", 0.7297, 0.3142, 0.75], ["O", 0.4899, 0.1468, 0.1749], ["Zn", 0.5813, 0.3033, 0.6768], ["Zn", 0.9326, 0.294, 0.8646], ["Zn", 0.387, 0.8502, 0.2653], ["O", 0.1149, 0.5869, 0.9488], ["O", 0.0552, 0.5439, 0.6842], ["O", 0.9989, 0.9708, 0.6339], ["O", 0.6177, 0.7654, 0.4954], ["O", 0.9472, 0.4407, 0.4724], ["O", 0.4435, 0.4205, 0.2437], ["O", 0.6409, 0.7749, 0.9896], ["Zn", 0.5348, 0.308, 0.1586], ["Zn", 0.2001, 0.6404, 0.6935], ["O", 0.713, 0.4964, 0.92], ["Zn", 0.909, 0.7971, 0.457], ["Zn", 0.1924, 0.7767, 0.4597], ["O", 0.3188, 0.3485, 0.983], ["Ga", 0.1917, 0.6315, 0.2394], ["O", 0.9231, 0.4631, 0.852], ["O", 0.2487, 0.2402, 0.2883], ["O", 0.8991, 0.7125, 0.0158], ["Zn", 0.6148, 0.7889, 0.1553], ["Zn", 0.6874, 0.7361, 0.6538], ["O", 0.9822, 0.2706, 0.6931], ["Zn", 0.5172, 0.4406, 0.393], ["O", 0.3191, 0.7414, 0.8667], ["Zn", 0.4993, 0.1248, 0.0012], ["O", 0.2793, 0.203, 0.7137]]}, "structure_after_r2scan": {"lattice_angstrom": [[11.889, -0.059, 0.092], [-0.059, 11.591, 0.006], [0.092, 0.006, 11.626]], "sites_fractional": [["O", 0.7627, 0.0607, 0.6597], ["Zn", 0.9881, 0.6916, 0.6531], ["Zn", 0.7717, 0.063, 0.9993], ["O", 0.1455, 0.8853, 0.0063], ["Zn", 0.8513, 0.9209, 0.6913], ["O", 0.4718, 0.4163, 0.7385], ["Zn", 0.7994, 0.8076, 0.9276], ["O", 0.6197, 0.596, 0.164], ["Zn", 0.8496, 0.948, 0.2505], ["O", 0.2907, 0.5925, 0.1224], ["O", 0.9561, 0.2819, 0.2368], ["Zn", 0.2748, 0.3959, 0.2387], ["O", 0.3554, 0.0643, 0.9482], ["O", 0.8082, 0.2234, 0.4809], ["Zn", 0.2839, 0.5189, 0.4902], ["Zn", 0.88, 0.6683, 0.1988], ["O", 0.608, 0.0684, 0.4315], ["O", 0.0046, 0.9228, 0.2076], ["O", 0.8314, 0.2307, 0.9804], ["Zn", 0.4436, 0.7152, 0.5247], ["O", 0.4615, 0.5599, 0.9591], ["Zn", 0.1477, 0.9173, 0.2723], ["O", 0.5132, 0.1506, 0.6696], ["Zn", 0.561, 0.9062, 0.4289], ["O", 0.362, 0.1247, 0.4494], ["O", 0.7264, 0.8443, 0.7832], ["Zn", 0.5849, 0.8812, 0.8853], ["Zn", 0.2407, 0.4954, 0.0013], ["Zn", 0.8301, 0.2179, 0.6523], ["O", 0.5537, 0.3062, 0.495], ["O", 0.5564, 0.2879, 0.9892], ["Zn", 0.7159, 0.4779, 0.2206], ["Zn", 0.3634, 0.0734, 0.7724], ["Zn", 0.122, 0.1956, 0.7435], ["Zn", 0.7023, 0.3222, 0.9261], ["Zn", 0.4006, 0.5945, 0.8066], ["O", 0.2151, 0.3751, 0.5546], ["O", 0.0379, 0.6075, 0.2297], ["Zn", 0.3096, 0.3623, 0.7028], ["Zn", 0.6178, 0.6063, 0.9909], ["O", 0.278, 0.6777, 0.5592], ["Zn", 0.3864, 0.8257, 0.7366], ["Zn", 0.4563, 0.5744, 0.1708], ["Zn", 0.6228, 0.0505, 0.7468], ["O", 0.2883, 0.9831, 0.196], ["Zn", 0.031, 0.0327, 0.9596], ["O", 0.4906, 0.6897, 0.6953], ["O", 0.4488, 0.7475, 0.1498], ["O", 0.7087, 0.558, 0.637], ["Ga", 0.5004, 0.1568, 0.5112], ["O", 0.1179, 0.0502, 0.8254], ["O", 0.5572, 0.9075, 0.2612], ["O", 0.2764, 0.9397, 0.6749], ["O", 0.772, 0.7951, 0.2272], ["Zn", 0.6957, 0.3025, 0.3972], ["O", 0.21, 0.5128, 0.3444], ["Ga", 0.0809, 0.4848, 0.8329], ["Zn", 0.0972, 0.1986, 0.2385], ["Zn", 0.0158, 0.5744, 0.3971], ["Zn", 0.822, 0.2342, 0.1577], ["Zn", 0.3754, 0.7164, 0.0149], ["Ga", 0.1242, 0.9308, 0.7201], ["Ga", 0.247, 0.0057, 0.0434], ["O", 0.7668, 0.0708, 0.1746], ["O", 0.4893, 0.9457, 0.7738], ["Zn", 0.9441, 0.2838, 0.4073], ["Zn", 0.0034, 0.4405, 0.1735], ["O", 0.8913, 0.9544, 0.9682], ["Zn", 0.0518, 0.3974, 0.5952], ["O", 0.6831, 0.4747, 0.3877], ["O", 0.6302, 0.0501, 0.9244], ["Zn", 0.1535, 0.7434, 0.9145], ["Zn", 0.8665, 0.5502, 0.9818], ["O", 0.8741, 0.9576, 0.4204], ["O", 0.8583, 0.5034, 0.1421], ["O", 0.161, 0.9442, 0.4388], ["Zn", 0.4585, 0.393, 0.913], ["Zn", 0.7971, 0.5279, 0.4933], ["Ga", 0.1826, 0.2742, 0.0056], ["Zn", 0.5449, 0.5339, 0.6307], ["O", 0.688, 0.3059, 0.2258], ["O", 0.2569, 0.5037, 0.7834], ["O", 0.2319, 0.7705, 0.294], ["Zn", 0.7628, 0.0576, 0.4885], ["Zn", 0.023, 0.0272, 0.4816], ["O", 0.4032, 0.8596, 0.4447], ["O", 0.4493, 0.5441, 0.4957], ["Zn", 0.224, 0.2361, 0.4588], ["O", 0.1453, 0.3809, 0.1225], ["Zn", 0.304, 0.9775, 0.5124], ["O", 0.8529, 0.7653, 0.6154], ["O", 0.069, 0.1772, 0.424], ["Zn", 0.616, 0.0608, 0.2392], ["Zn", 0.7773, 0.4814, 0.7632], ["O", 0.0467, 0.7093, 0.4899], ["O", 0.1016, 0.7737, 0.7551], ["Zn", 0.7085, 0.7257, 0.3666], ["O", 0.098, 0.322, 0.8802], ["Zn", 0.9895, 0.8394, 0.0703], ["O", 0.8514, 0.6503, 0.3851], ["O", 0.1355, 0.1307, 0.0641], ["Zn", 0.3588, 0.1198, 0.2691], ["O", 0.7266, 0.3141, 0.7484], ["O", 0.4917, 0.145, 0.1755], ["Zn", 0.5803, 0.3048, 0.6774], ["Zn", 0.9325, 0.2922, 0.8639], ["Zn", 0.3877, 0.8515, 0.265], ["O", 0.1117, 0.5847, 0.951], ["O", 0.0595, 0.5433, 0.6841], ["O", 0.0006, 0.9689, 0.6366], ["O", 0.6201, 0.7653, 0.4962], ["O", 0.9462, 0.4408, 0.4744], ["O", 0.4426, 0.4193, 0.2425], ["O", 0.643, 0.7753, 0.991], ["Zn", 0.5361, 0.3079, 0.158], ["Zn", 0.2021, 0.6404, 0.6965], ["O", 0.715, 0.4966, 0.9212], ["Zn", 0.9106, 0.7984, 0.4585], ["Zn", 0.1925, 0.7776, 0.4617], ["O", 0.3168, 0.3466, 0.9816], ["Ga", 0.1917, 0.6312, 0.2376], ["O", 0.9211, 0.4629, 0.8498], ["O", 0.2478, 0.2384, 0.2861], ["O", 0.9004, 0.7135, 0.0142], ["Zn", 0.616, 0.7866, 0.1575], ["Zn", 0.6904, 0.7364, 0.6531], ["O", 0.9815, 0.2675, 0.6933], ["Zn", 0.5189, 0.4426, 0.3898], ["O", 0.3174, 0.7412, 0.8689], ["Zn", 0.4989, 0.1216, 0.0011], ["O", 0.2785, 0.2019, 0.7111]]}, "run_times": ["r²SCAN and HSE06 on the channel's crystal in our DFT code (8 atoms): 8 s on 16 vCPUs (Intel Xeon).", "melt, quench and vibrations of the glass with PET-MAD, 6 runs (131 atoms): 1,532 to 5,170 s each on 4 vCPUs (AMD EPYC, Intel Xeon).", "r²SCAN relaxation of the glass in our DFT code, 6 runs (131 atoms): 187 to 1,003 s each on 16 vCPUs (AMD EPYC, Intel Xeon).", "levels of the glass in our DFT code, once with HSE06 and twice with dielectric-dependent PBE0, 6 runs (131 atoms): 828 to 1,138 s each on 16 vCPUs (Intel Xeon).", "melt and quench of the insulator on the channel with PET-MAD, 10 runs (309 atoms): 700 to 1,623 s each on 16 vCPUs (AMD EPYC, Intel Xeon).", "r²SCAN relaxation of the stack in our DFT code, 10 runs (405 atoms): 390 to 910 s each on 16 vCPUs (AMD EPYC, Intel Xeon)."]}